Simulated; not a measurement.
{"formula": "TaPd", "space_group": "P4/nmm", "property": "optical response and colour of a metal", "method": {"name": "r²SCAN", "program": "dft", "known_error": "In our tests on 21 metals, its reflectance near 633 nm missed the measured one by 4 percentage points in the median, but by 19 to 28 in copper, TiN and AuAl₂, and in an earlier test by 38 in VN."}, "notes": ["The spectrum is that of independent particles, without local fields or spin–orbit coupling. The free electrons' damping isn't calculated, but taken as 0.1 eV. The transitions between bands are smeared by 0.1 eV, and their lifetimes, which would smooth peaks and dips, are left out.", "A reflectance is a flat surface's at normal incidence, and the colour is that of its mirror reflection in daylight. They and ε are means over polarisations. The film is free-standing and has that mean ε, and the sunlight is AM1.5G. The sphere is far smaller than the wavelength, and a value for a range is a mean over photon energy. The dip is the lowest clear local minimum from 390 to 750 nm, and its place is only rough.", "The lowest plasmon is taken as the first energy at which ε₁ rises through zero with an ε₂ under 2, or under 5 if that zero is sharp. The strongest peak of energy loss can lie far higher. Over 8 eV ε₁ often grazes zero, so the plasmon can be many eV wide, and another zero could have counted. Its energy hasn't been tested against measurement."], "structure": {"origin_choice": 2, "cell": {"a": 3.287, "c": 6.068}, "sites": [["Ta", "2c", 0.25, 0.25, 0.1446], ["Pd", "2c", 0.25, 0.25, 0.6307]], "relaxed_in": "r²SCAN", "starting_structure": "a calculated one from the Materials Project"}, "values": {"unscreened_plasma_energy_of_free_electrons_eV": 4.94, "least_unscreened_plasma_energy_over_polarisations_eV": 3.73, "polarisation_of_plasmon_and_onset": "across c", "lowest_plasmon_eV": 13.04, "interband_onset_eV": null, "reflectance_percent": {"450 nm": 55, "550 nm": 55, "633 nm": 53, "650 nm": 53}, "permittivity_at_633_nm": {"ε1": 6.3, "ε2": 22}, "dip_in_reflectance": {"wavelength_nm": 610, "reflectance_percent": 52}, "interband_ε2": {"0.5 eV": 15, "0.75 eV": 16, "1 eV": 24, "1.25 eV": 27, "1.5 eV": 32, "2 eV": 22, "3 eV": 18, "5 eV": 13}, "colour_CIELAB": {"L*": 79, "a*": -3, "b*": -1, "C*": 3}, "sunlight_absorbed_by_an_opaque_piece_percent": 44, "daylight_through_a_10_nm_film_percent": 18, "width_of_hyperbolic_range_eV": 0.0, "absorption_of_a_small_sphere_in_water_um2_per_um3": {"400 to 700 nm": 10, "700 to 1350 nm": 4.3}, "mean_interband_ε2_from_800_to_2500_nm": 23}, "ground_state": {"method": "r²SCAN", "program": "dft", "energy_above_hull_meV_per_atom": 0, "magnetic_order": "none"}, "notes_on_the_results": {"notes": ["The free electrons' plasma energy is 4.94 eV (5.4 across c and 3.7 along c). The plasmon is given for light polarised across c, where the crystal conducts best. That polarisation's ε₁ first rises through zero at 0.93 eV, but with an ε₂ of 25 that is too damped to count as a plasmon. The lowest zero that is sharp, or has little loss, is the plasmon at 13.04 eV.", "Up to 8 eV, the mean ε₂ of the transitions between bands has local peaks of 32 at 1.5 eV and 26 at 2.4 eV. For light polarised across c, the ε₂ of the transitions between bands is already over 1 at 0.3 eV, the lowest energy that is looked at, so no onset is given. A clear window, in which it stays under 1 just above the plasmon, is looked for only where the plasmon lies under 5 eV.", "At 633 nm, by axis, ε is 1.8 + 26i across c and 15 + 15i along c. Depending on the polarisation, it reflects 57% across c and 44% along c, a contrast of 12 points by the unrounded values.", "The absorption of a small sphere of it in water has no strong, clear peak between 0.5 and 5 eV, but rises to 37 μm² per μm³ by 5 eV. The sphere's plasmon needs ε₁ near −3.5 and a small ε₂.", "From 2.34 eV to 3.90 eV, ε₁ is negative for one polarisation and positive for another, and that is the widest of several such stretches. But to count as hyperbolic it has to be larger in size than ε₂ in both, and no such range is 0.05 eV wide. Within that stretch it comes nearest at 2.68 eV, where ε is −4.8 + 20i across c and 8.0 + 24i along c."]}, "run_times": {"this_property": ["r²SCAN single point with independent-particle optics (4 atoms, 968 k-points, 41 empty bands): 4.5 min on 4 vCPUs (Intel Xeon)."]}}